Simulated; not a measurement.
{"formula": "ScVC2", "space_group": "P6_3/mmc", "property": "plasma frequency and Fermi velocity", "method": {"name": "r²SCAN", "program": "The DFT code and BoltzTraP2 26.3.1", "known_error": "In our tests on 28 metals, its plasma frequencies missed the measured ones by 13% in the median and were mostly too high, most of all in the magnets Fe and FeSn, at 1.7 and 2.6 times the measured."}, "notes": ["BoltzTraP2 interpolated the bands from 480 irreducible k-points. The sums over the Fermi surface are at 300 K, without spin–orbit coupling. The plasma frequency is Drude's, unscreened. All electrons are taken to have one mean free path λ, which isn't calculated. Correlations that make electrons heavier are left out."], "structure": {"cell": {"a": 3.277, "c": 9.119}, "sites": [["Sc", "2a", 0, 0, 0], ["V", "2c", "1/3", "2/3", 0.25], ["C", "4f", "1/3", "2/3", 0.6626]], "relaxed_in": "r²SCAN", "starting_structure": "a calculated one from the Alexandria database"}, "values": {"plasma_frequency_eV": 4.52, "rms_fermi_velocity_1e5_m_per_s": 4.98, "resistivity_times_mean_free_path_1e-16_ohm_m2": 12.6, "lowest_plasma_frequency_eV": 3.68, "highest_plasma_frequency_eV": 4.88, "resistivity_times_mean_free_path_along_best_axis_1e-16_ohm_m2": 10.5, "resistivity_times_mean_free_path_along_worst_axis_1e-16_ohm_m2": 21.0}, "ground_state": {"method": "r²SCAN", "program": "dft", "energy_above_hull_meV_per_atom": 0, "magnetic_order": "none"}, "notes_on_the_results": {"notes": ["The plasma frequency is 4.88 eV in the ab plane and 3.68 along c, with a root mean square of 4.52. On their own k-mesh, these sums have 0.33 states per eV and atom at the Fermi level.", "The resistivity times λ is 10.5 × 10⁻¹⁶ Ω m² in the ab plane and 21.0 along c, with a harmonic mean of 12.6."]}, "run_times": {"this_property": ["r²SCAN single point with band energies, 2 runs (8 atoms, 720 k-points): 11 s (bands at 72 k-points) and 15 s (bands at 220 k-points) on 4 vCPUs (AMD EPYC).", "r²SCAN single point with band energies, 3 runs (8 atoms, 720 k-points): from 7 s (bands at 320 k-points) to 9 s (bands at 480 k-points) on 16 vCPUs (AMD EPYC), summing to 24 s.", "BoltzTraP2, band interpolation and Boltzmann transport, 3 runs (8 atoms, 5 bands): from 7 s (72 irreducible k-points) to 7 s (480 irreducible k-points) on 4 vCPUs (AMD EPYC), summing to 21 s.", "Together these used 9.5 vCPU-minutes."]}}